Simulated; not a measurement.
{"formula": "RuIr", "space_group": "Pmmn", "property": "orbital make-up of the electronic states", "method": {"name": "r²SCAN, with Löwdin's projections of the states", "program": "our DFT code", "known_error": "In our tests on 61 crystals, our DFT code and VASP agreed within 0.05 eV on a centre and 1 point on a share nine times in ten, but another choice of orbitals often changes a share by 10 to 60% of itself, and typically moves a centre by 0.1 eV, or by 0.3 for an early metal's d and 0.7 for a metal's p."}, "notes": ["Our DFT code projects the states on free atoms' orbitals, made orthogonal by Löwdin's method, and our own script averages over energy, so counts and shares are approximate.", "A shell's centre is the mean energy of the middle 80% of its filled states, over all its element's atoms, and its marks are the means around their 10% and 90% points. Its count includes its share of the bonds, so a formally empty shell has one too.", "Energies are from the Fermi level, and states are counted down to −12 eV. A shell may have gaps between its marks, so its centre is a mean and needn't be a level. Weight in a distant band can pull a mark far out, and the centre too.", "Densities of states are of both spins, and are converged to about 5%, except beside narrow peaks and in dips. Those at the Fermi level are averaged over about 0.1 eV, so beside a steep edge they take in its tail.", "The rest of the states lies in shells that aren't named, such as most elements' outer s, or in no orbital, as between the atoms. Most metals' empty p shells aren't projected on, so their neighbours' counts and shares take in part of that weight.", "These states are calculated without spin–orbit coupling, which would split Ir 5d."], "structure": {"origin_choice": 2, "cell": {"a": 2.723, "b": 4.315, "c": 4.716}, "sites": [["Ru", "2a", 0.25, 0.25, 0.0822], ["Ir", "2b", 0.25, 0.75, 0.4147]], "relaxed_in": "r²SCAN", "starting_structure": "a calculated one from the Alexandria database"}, "values": {"filled_shells": {"Ru 4d": {"electrons_per_atom": 7.2, "centre_eV": -3.44, "lower_mark_eV": -6.3, "upper_mark_eV": -0.9}, "Ir 5d": {"electrons_per_atom": 7.8, "centre_eV": -4.21, "lower_mark_eV": -6.9, "upper_mark_eV": -1.2}}, "states_at_the_fermi_level_per_eV_per_atom": 0.84, "mean_states_per_eV_per_atom_in_ranges_from_the_fermi_level": {"−1.5 to 0 eV": 0.77, "−0.3 to 0 eV": 0.8, "0 to 0.3 eV": 0.96, "0 to 1.5 eV": 1.36}, "shares_at_the_fermi_level_percent": {"Ru 4d": 51, "Ir 5d": 44, "the rest": 5}, "states_at_the_fermi_level_per_eV_per_atom_of_its_element": {"Ru 4d": 0.86, "Ir 5d": 0.74}}, "ground_state": {"method": "r²SCAN", "program": "our DFT code", "energy_above_hull_meV_per_atom": 21, "magnetic_order": "none"}, "notes_on_the_results": {"notes": ["Within 1.5 eV of the Fermi level the density of states, per eV and atom and averaged over about 0.1 eV, is highest (1.71) at +1.20 eV. It stays above half of that from +0.03 to +1.48 eV. Within 1.5 eV of the Fermi level it is lowest (0.64) at the upper end of that range.", "The remaining notes are on the crystal's structure and ground state.", "The crystal lies 21 meV per atom above another structure of this formula, one from our own calculations in space group Pmma."]}, "run_times": {"this_property": ["Our DFT code, r²SCAN single point with density of states (4 atoms, 832 k-points, 5,040-point k-mesh for the density of states): 29 s on 4 vCPUs (Intel Xeon)."]}}